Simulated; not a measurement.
{"formula": "CaCrRuP2", "space_group": "I-4m2", "property": "band gap", "method": {"name": "HSE06, without phonons or spin–orbit coupling", "program": "dft", "known_error": "In our tests HSE06 closed several narrow gaps, of up to 0.3 eV, and an optical one of 0.75 eV. A zero can also be false where the real crystal has a lower symmetry."}, "notes": ["The run keeps the crystal's symmetry, so it could miss a gap that needs orbitals or charges to order.", "The remaining notes are on the crystal's structure and ground state.", "r²SCAN puts the magnetic metals Cr, Fe and Co too low in energy beside many of their compounds, so one that has been made can seem unstable, most of all where that element is among its competing phases.", "r²SCAN can give a metal moments that are too large, or that the real one lacks, and can choose the wrong order."], "structure": {"cell": {"a": 3.989, "c": 10.044}, "sites": [["Ca", "2a", 0, 0, 0], ["Cr", "2c", 0, 0.5, 0.25], ["Ru", "2d", 0, 0.5, 0.75], ["P", "4e", 0, 0, 0.3736]], "relaxed_in": "r²SCAN", "starting_structure": "a calculated one from the Alexandria database"}, "values": {"band_gap_eV": 0.0}, "ground_state": {"method": "r²SCAN", "program": "dft", "energy_above_hull_meV_per_atom": 9, "band_gap_eV": 0.0, "magnetic_order": "ferromagnetic"}, "notes_on_the_results": {"notes": ["Neither spin has a gap at the Fermi level in HSE06."]}, "run_times": {"this_property": ["HSE06 single point with band energies (5 atoms, 243 k-points, bands at 10 k-points, spin-polarised): 35 s on 16 vCPUs (AMD EPYC).", "HSE06 single point (5 atoms, 243 k-points, spin-polarised): 20 s on 16 vCPUs (AMD EPYC).", "Together these used 15 vCPU-minutes."]}}